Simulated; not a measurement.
{"formula": "SrCaAs2O7", "space_group": "P-1", "property": "relaxed structure and formation energy", "method": {"name": "r²SCAN", "program": "dft", "known_error": "On oxides and halides in our tests, it missed measured formation enthalpies by 0.07 eV per atom and volumes by 1% on average. Its competing phases and elements may have used any of our builds. Put on one zero, their energies agreed within 0.13 meV per atom in nine of ten, but about one magnetic run in fifty ended in another state."}, "notes": ["A learned potential took the relaxation's first steps, and DFT finished it. No distortion of lower symmetry was looked for, except any that an order of spins or orbitals brings, so the crystal may be unstable against one.", "The hull is built from a list of measured and predicted phases of these elements, in the same method. Most of those were relaxed by a learned potential and then loosely by DFT, which in a few left the potential's cell as it was.", "A label such as As1 counts that element's sites, in the structure's order.", "Our list of phases has no other structure of this formula, so none was compared.", "The gap in r²SCAN is typically 20 to 30% too narrow, by our tests."], "structure": {"cell": {"a": 5.889, "b": 7.173, "c": 7.551, "alpha": 101.58, "beta": 90.12, "gamma": 98.6}, "sites": [["Sr", "2i", 0.1839, 0.2727, 0.4383], ["Ca", "2i", 0.186, 0.1734, 0.9], ["As", "2i", 0.2939, 0.6725, 0.8793], ["As", "2i", 0.3156, 0.7773, 0.3204], ["O", "2i", 0.0965, 0.82, 0.8732], ["O", "2i", 0.1081, 0.9141, 0.3217], ["O", "2i", 0.212, 0.4489, 0.7672], ["O", "2i", 0.2567, 0.6302, 0.4643], ["O", "2i", 0.292, 0.6241, 0.1018], ["O", "2i", 0.4147, 0.1096, 0.6584], ["O", "2i", 0.4385, 0.2263, 0.1494]], "relaxed_in": "r²SCAN", "before_relaxation": {"source": "a guess, made by putting other elements into another crystal's structure, and relaxing or resizing it with learned potentials", "space_group": "P-1", "cell": {"a": 5.887, "b": 7.17, "c": 7.57, "alpha": 101.62, "beta": 90.11, "gamma": 98.48}, "sites": [["Sr", "2i", 0.1895, 0.272, 0.4376], ["Ca", "2i", 0.1883, 0.1727, 0.8995], ["As", "2i", 0.2906, 0.6715, 0.8794], ["As", "2i", 0.3114, 0.7755, 0.3193], ["O", "2i", 0.0919, 0.8182, 0.8718], ["O", "2i", 0.1046, 0.9138, 0.3225], ["O", "2i", 0.2147, 0.4476, 0.7651], ["O", "2i", 0.2553, 0.629, 0.4636], ["O", "2i", 0.284, 0.6215, 0.1012], ["O", "2i", 0.4197, 0.1095, 0.6607], ["O", "2i", 0.4423, 0.2249, 0.1474]]}}, "values": {"formation_energy_eV_per_atom": -2.283, "energy_above_hull_meV_per_atom": 0, "cohesive_energy_eV_per_atom": 4.97, "band_gap_eV": 4.49, "gap_is_direct": false, "least_direct_gap_eV": 4.53, "density_g_per_cm3": 4.19, "volume_Å3_per_atom": 14.04, "magnetic_order": "none", "dimensions_of_bonding": 3, "is_polar": false, "nearest_neighbours_Å": {"As–O": 1.66, "Ca–O": 2.28, "Sr–O": 2.5}, "neighbours": {"Sr": "9 O (8 at 2.50 to 2.89 and 1 at 3.31 Å) [3 more O at 3.80 to 3.91 Å]", "Ca": "6 O at 2.28 to 2.48 Å [CaO₆ octahedron, angles 75 to 111°; 2 more O at 3.20 to 3.25 Å]", "As1 and As2": "4 O at 1.66 to 1.78 Å [AsO₄ tetrahedron, angles 98 to 117°]", "O1": "1 As at 1.69 Å, 2 Ca at 2.39 and 2.48 Å and 1 Sr at 2.78 Å", "O2": "1 As at 1.68 Å, 1 Ca at 2.33 Å and 2 Sr at 2.52 and 2.89 Å", "O3, O6 and O7": "1 As at 1.66 to 1.67 Å, 1 Ca at 2.28 to 2.38 Å and 1 Sr at 2.54 to 2.69 Å", "O4": "1 As at 1.66 Å and 3 Sr (1 at 2.50, 1 at 2.85 and 1 at 3.31 Å)", "O5": "2 As at 1.78 Å (132° apart)"}, "shortest_distances_of_other_pairs_Å": {"Sr–As": 3.47, "Ca–Ca": 3.63, "Sr–Ca": 3.7}, "lowest_mixture_of_other_formulas": [{"formula": "Sr3(AsO4)2", "space_group": "R-3m", "share_of_atoms": 0.394, "formation_energy_eV_per_atom": -2.519, "structure_is_from": "the Materials Project"}, {"formula": "Ca2As2O7", "space_group": "P-1", "share_of_atoms": 0.333, "formation_energy_eV_per_atom": -2.277, "structure_is_by_analogy": true}, {"formula": "CaAs2O6", "space_group": "P-31m", "share_of_atoms": 0.273, "formation_energy_eV_per_atom": -1.935, "structure_is_from": "the Materials Project"}], "energy_above_that_mixture_meV_per_atom": -4}, "notes_on_the_results": {"notes": ["Through its 9 O, Sr shares a face with 1 Ca, edges with 3 Sr, 2 Ca and 2 As, and corners with 2 Sr and 5 As. Through its 6 O, Ca shares a face with 1 Sr, edges with 2 Sr and 1 Ca, and corners with 6 As. Through its 4 O, As1 shares corners with 3 Sr, 4 Ca and 1 As (As–O–As 132°). Through its 4 O, As2 shares edges with 2 Sr, and corners with 2 Sr, 2 Ca and 1 As (As–O–As 132°).", "The formation energy is relative to fcc Sr (ferromagnetic in r²SCAN, unlike the real metal; the moments lower that metal by about 8 meV per Sr atom), fcc Ca, black As (not its usual form) and O₂ molecules.", "The relaxed crystal is itself among the listed phases, one built by analogy with a form of SrCdAs₂O₇.", "No moments survive from a start with parallel spins.", "The band gap is indirect, from a point near k = (−0.43, 0.1, 0.08) to Γ. The least direct gap lies at Γ. Here k is in the reciprocal axes of the conventional cell."]}, "run_times": {"relaxation_and_ground_state": ["The learned potential PET-MAD, first guess at the structure, which DFT may not use (22 atoms): 14 s on 4 vCPUs (AMD EPYC).", "r²SCAN single point, 2 runs (22 atoms): 12 s (36 k-points, spin-polarised) and 16 s (144 k-points) on 16 vCPUs (AMD EPYC).", "r²SCAN relaxation (22 atoms, 36 k-points, 8 steps): 15 s on 16 vCPUs (AMD EPYC).", "r²SCAN single point with band energies, 2 runs (22 atoms, 36 k-points): 8 s (bands at 22 k-points) and 24 s (bands at 145 k-points) on 16 vCPUs (AMD EPYC).", "Together these used 21 vCPU-minutes."]}}